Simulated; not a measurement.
{"formula": "PrMnGeO5", "space_group": "P-1", "property": "relaxed structure and formation energy", "method": {"name": "r²SCAN+U (U = 1.7 eV on Mn)", "program": "our DFT code", "known_error": "On oxides and halides with a U in our tests, it missed measured formation enthalpies by 0.03 eV per atom and volumes by 1% on average. Its competing phases and elements may have used any of our builds. Put on one zero, their energies agreed within 0.13 meV per atom in nine of ten, but about one magnetic run in fifty ended in another state."}, "notes": ["A learned potential took the relaxation's first steps, and DFT finished it. No distortion of lower symmetry was looked for, except any that an order of spins or orbitals brings, so the crystal may be unstable against one.", "The hull is built from a list of measured and predicted phases of these elements, in the same method. Most of those were relaxed by a learned potential and then loosely by DFT, which in a few left the potential's cell as it was.", "The energies of the metals with a U, and of O₂, F₂ and Cl₂, each have a shift that is fitted to measured formation enthalpies.", "A label such as Mn1 counts that element's sites, in the structure's order.", "The formation energy is relative to double hcp Pr, Mn's fitted energy, diamond Ge and O₂'s fitted energy.", "Our list of phases has no other structure of this formula, so none was compared.", "Pr is calculated as trivalent, with its 4f electrons held in the core, so their moment and levels are left out. Its PAW file is pslibrary's, regenerated with an added f projector that was set by agreement with VASP.", "Holding 4f in the core leaves false steps in formation energy from one lanthanide to the next. In our tests against measurement, and relative to La₂O₃, the sesquioxides in plain r²SCAN are bound too weakly by 0.4 eV for each Pr, 0.25 for Nd and 0.1 for Sm, and too strongly by up to 0.1 for Tb to Er and 0.2 for Tm. Gd's and Lu's, with 4f in the valence, are 0.15 and 0.2 too weak on that scale. The steps are smaller in alloys. The energy above the hull mostly cancels these steps. A frozen 4f shell overstates the lanthanides' contraction. In our r²SCAN tests against measured cells, insulators' volumes were typically 2% too large with Pr or Nd and 1 to 2% too small with Dy to Tm, against 0.5% too large with Y, La or Lu. Pr's filled 4f level can really lie above the anions' bands, and narrow the gap greatly. Pr₂O₃'s measured optical gap is 3.9 eV (quoted by Boust et al., arXiv:2110.00400), while in our test HSE06 gave 5.3 with Pr's 4f shell frozen.", "Its gap is called direct or indirect in the zone of the magnetic cell, which is twice as large as the crystal's primitive cell and folds its bands.", "In our tests on oxides, the gap in r²SCAN with a U missed measured ones by 0.5 eV on average, and was about as often too wide as too narrow.", "r²SCAN+U can choose the wrong magnetic order, or give one to a crystal that really has none."], "caution": "Some of these results are doubtful; see the notes after them.", "structure": {"cell": {"a": 5.68, "b": 5.749, "c": 6.968, "alpha": 106.29, "beta": 99.29, "gamma": 107.34}, "sites": [["Pr", "2i", 0.3498, 0.6898, 0.2202], ["Mn", "1a", 0, 0, 0], ["Mn", "1b", 0, 0, 0.5], ["Ge", "2i", 0.3033, 0.662, 0.7333], ["O", "2i", 0.0632, 0.6709, 0.8655], ["O", "2i", 0.0624, 0.9151, 0.238], ["O", "2i", 0.2675, 0.3497, 0.577], ["O", "2i", 0.3241, 0.8662, 0.5891], ["O", "2i", 0.4234, 0.258, 0.0621]], "relaxed_in": "r²SCAN+U (U = 1.7 eV on Mn)", "before_relaxation": {"source": "a calculated one from the Materials Project", "space_group": "P-1", "cell": {"a": 5.727, "b": 5.798, "c": 7.047, "alpha": 106.29, "beta": 99.32, "gamma": 107.21}, "sites": [["Pr", "2i", 0.3502, 0.6884, 0.2206], ["Mn", "1a", 0, 0, 0], ["Mn", "1b", 0, 0, 0.5], ["Ge", "2i", 0.3039, 0.6638, 0.7335], ["O", "2i", 0.0622, 0.669, 0.8664], ["O", "2i", 0.0652, 0.914, 0.2381], ["O", "2i", 0.2707, 0.352, 0.5764], ["O", "2i", 0.3243, 0.869, 0.5899], ["O", "2i", 0.4237, 0.2587, 0.0603]]}}, "values": {"formation_energy_eV_per_atom": -2.598, "energy_above_hull_meV_per_atom": 0, "band_gap_eV": 1.51, "gap_is_direct": false, "least_direct_gap_eV": 1.62, "density_g_per_cm3": 5.76, "volume_Å3_per_atom": 12.55, "magnetic_order_without_4f_moments": "antiferromagnetic", "kind_of_order_is_decided_in_this_method": true, "net_moment_without_4f_moments_μB_per_formula_unit": 0.0, "dimensions_of_bonding": 3, "is_polar": false, "nearest_neighbours_Å": {"Ge–O": 1.74, "Mn–O": 1.87, "Pr–O": 2.36}, "neighbours": {"Pr": "8 O at 2.36 to 2.69 Å [2 more O at 3.57 to 3.66 Å]", "Mn1": "6 O (2 at 1.87, 2 at 2.03 and 2 at 2.31 Å) [MnO₆ octahedron, uneven bonds, angles 83 to 97°]", "Mn2": "6 O (2 at 1.87, 2 at 1.99 and 2 at 2.26 Å) [MnO₆ octahedron, uneven bonds, angles 84 to 96°]", "Ge": "4 O (1 at 1.74, 1 at 1.75 and 2 at 1.77 Å) [GeO₄ tetrahedron, angles 102 to 117°]", "O1 and O4": "1 Ge at 1.74 to 1.77 Å, 1 Mn at 2.03 to 2.26 Å and 2 Pr at 2.47 to 2.69 Å", "O2": "2 Mn at 1.87 Å (137° apart) and 1 Pr at 2.36 Å", "O3": "1 Ge at 1.75 Å, 1 Mn at 1.99 Å (Ge–O–Mn 134°) and 1 Pr at 2.50 Å", "O5": "1 Ge at 1.77 Å, 1 Mn at 2.31 Å and 2 Pr at 2.56 and 2.60 Å"}, "shortest_distances_of_other_pairs_Å": {"Pr–Ge": 3.26, "Mn–Ge": 3.35, "Mn–Mn": 3.48, "Pr–Mn": 3.48, "Ge–Ge": 3.88}, "lowest_mixture_of_other_formulas": [{"formula": "Pr2Ge2O7", "space_group": "P1", "share_of_atoms": 0.611, "formation_energy_eV_per_atom": -2.845, "structure_is_by_analogy": true}, {"formula": "Mn7GeO12", "space_group": "I4_1/acd", "share_of_atoms": 0.278, "formation_energy_eV_per_atom": -2.026, "structure_is_from": "the Materials Project"}, {"formula": "PrMn2O5", "space_group": "Pbam", "share_of_atoms": 0.111, "formation_energy_eV_per_atom": -2.604, "structure_is_from": "the Materials Project"}], "energy_above_that_mixture_meV_per_atom": -7}, "notes_on_the_results": {"notes": ["Through its 8 O, Pr shares edges with 3 Pr, 4 Mn and 2 Ge, and corners with 1 Mn and 3 Ge. Through its 6 O, Mn1 shares edges with 4 Pr, and corners with 2 Pr, 2 Mn (Mn–O–Mn 137°) and 4 Ge. Through its 6 O, Mn2 shares edges with 4 Pr, and corners with 2 Mn (Mn–O–Mn 137°) and 4 Ge. Through its 4 O, Ge shares edges with 2 Pr, and corners with 3 Pr and 4 Mn.", "The relaxed crystal is itself among the listed phases, one from the Materials Project, and the Materials Project or the COD lists a sample in its space group.", "Occupations of the d shells' natural orbitals, out of 1 for each spin, with U = 1.7 eV on Mn: Mn1, majority 1.00 × 2, 0.99, 0.98, 0.46 and minority 0.24, 0.12, 0.10, 0.08, 0.04; Mn2, majority 1.00, 0.99 × 2, 0.98, 0.45 and minority 0.25, 0.13, 0.09, 0.07, 0.05.", "The electrons with a U may settle in several states, and this is the lowest that a search found in this cell."]}, "run_times": {"relaxation_and_ground_state": ["The learned potential PET-OMat, first guess at the structure, which DFT may not use (16 atoms): 12 s on 4 vCPUs (AMD EPYC).", "Our DFT code, r²SCAN+U single point, 24 runs (spin-polarised): from 7 s (16 atoms, 48 k-points) to 2.2 min (32 atoms, 144 k-points) on 16 vCPUs (AMD EPYC), summing to 9.1 min.", "Our DFT code, r²SCAN+U search for the lowest filling of the orbitals, 2 runs (spin-polarised, light settings): 23 s (16 atoms, 18 k-points) and 30 s (32 atoms, 8 k-points) on 4 vCPUs (AMD EPYC).", "Our DFT code, r²SCAN+U relaxation, 3 runs (spin-polarised): from 21 s (16 atoms, 48 k-points, 6 steps) to 45 s (32 atoms, 24 k-points, 6 steps) on 16 vCPUs (AMD EPYC), summing to 90 s.", "Our DFT code, r²SCAN+U single point with band energies, 2 runs (32 atoms, 144 k-points, spin-polarised): 35 s (bands at 30 k-points) and 68 s (bands at 103 k-points) on 16 vCPUs (AMD EPYC).", "Together these used 3.3 vCPU-hours."]}}